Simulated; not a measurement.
{"formula": "Tl2PuS3", "space_group": "P2_1/m", "property": "band gap", "method": {"name": "HSE06, without phonons or spin–orbit coupling", "program": "dft", "known_error": "We have no test on such magnets, and in our tests on four magnetic dioxides of actinides HSE06 missed the measured gap by 0.3 eV on average."}, "notes": ["Whether the gap is direct is judged in the zone of the magnetic cell, which is twice as large as the crystal's primitive cell and folds its bands.", "Spin–orbit coupling, which is left out, splits a partly filled f shell, and may change this gap markedly.", "The remaining notes are on the crystal's structure and ground state.", "A partly filled 5f shell has several states in r²SCAN, and a calculation can end in one that is up to 0.1 eV per atom above the lowest, with another gap and another ranking of the magnetic orders.", "r²SCAN puts the filled 5f levels of plutonium too high and the empty ones too low, so the real gap may be much wider than r²SCAN's.", "r²SCAN+rVV10 can choose the wrong magnetic order, or give one to a crystal that really has none."], "caution": "The crystal's structure or ground state is in some doubt; see the notes after the results.", "values": {"band_gap_eV": 0.94, "gap_type": "indirect", "least_direct_gap_eV": 1.03, "band_gap_with_spin_orbit_eV": null}, "structure": {"cell": {"a": 7.864, "b": 4.08, "c": 10.28, "beta": 94.48}, "sites": [["Tl", "2e", 0.0628, 0.25, 0.1643], ["Tl", "2e", 0.7579, 0.25, 0.5049], ["Pu", "2e", 0.4197, 0.25, 0.8328], ["S", "2e", 0.1314, 0.25, 0.6903], ["S", "2e", 0.4551, 0.25, 0.3], ["S", "2e", 0.6932, 0.25, 0.0164]], "relaxed_in": "r²SCAN+rVV10", "starting_structure": "a calculated one from the Open Quantum Materials Database"}, "ground_state": {"method": "r²SCAN+rVV10", "program": "dft", "energy_above_hull_meV_per_atom": 25, "band_gap_eV": 0.35, "band_gap_with_spin_orbit_eV": 0.3, "magnetic_order": "antiferromagnetic"}, "notes_on_the_results": {"notes": ["HSE06 with spin–orbit coupling isn't set up here for magnets. The change that the coupling makes in r²SCAN+rVV10 would leave a gap of 0.89 eV, but what it does to this partly filled shell there needn't hold in HSE06.", "The remaining notes are on the crystal's structure and ground state.", "The ground state's moments on plutonium are the spins alone, without the orbital moments that spin–orbit coupling brings. The real moments on plutonium, and their order, may be quite different, or they may vanish."]}, "run_times": {"this_property": ["HSE06 single point with band energies, 2 runs (24 atoms, 15 k-points, bands at 9 k-points, spin-polarised): 20 to 24 min each on 32 vCPUs (Intel Xeon).", "PBEsol+U single point, 2 runs (24 atoms, 4 k-points, spin-polarised): 19 to 65 s each on 4 vCPUs (Intel Xeon).", "PBEsol+U search for the lowest filling of the orbitals (24 atoms, 4 k-points, spin-polarised, light settings): 11 min on 4 vCPUs (Intel Xeon).", "Together these used 25 vCPU-hours."]}}